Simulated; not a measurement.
{"formula": "NiSb", "space_group": "P6_3/mmc", "property": "phonon-limited electrical resistivity", "method": {"name": "Harmonic phonons and their coupling to the electrons by linear response in PBEsol, with spin–orbit coupling, and then the Boltzmann equation, whose result our own script scales to the converged plasma energy", "program": "dft", "known_error": "In our tests on 16 heavy metals it gave 0.6 to 1.3 times the measured resistivities, and typically 0.85 times."}, "notes": ["The mesh of phonons stands for a supercell 12 Å wide. The electrons' smearing of 0.4 eV, with which the phonons were calculated, can hide a weak charge-density wave. For the sums over the Fermi surface, the phonons and their coupling were interpolated onto a much denser mesh.", "The resistivity that is given without an axis is the inverse of the conductivity's mean over directions, the mean free path is a mean too, and the plasma energy a root mean square.", "In our tests on 19 superconductors, which were without spin–orbit coupling, λ in PBEsol missed the value inferred from experiment by a factor of 1.4 on average.", "It's in PBEsol since we don't run r²SCAN's linear response with spin–orbit coupling."], "caution": "Some of these results are doubtful; see the notes after them.", "structure": {"cell": {"a": 3.931, "c": 5.12}, "sites": [["Ni", "2a", 0, 0, 0], ["Sb", "2c", "1/3", "2/3", 0.25]], "relaxed_in": "r²SCAN", "starting_structure": "a measured one from the Crystallography Open Database"}, "values": {"resistivity_300K_microohm_cm": 8.9, "resistivity_by_axis_300K_microohm_cm": {"a": 8.2, "c": 11}, "resistivity_rise_300K_percent_per_K": 0.36, "resistivity_77K_microohm_cm": 1.5, "resistivity_of_8nm_wire_along_best_of_three_axes_300K_microohm_cm": 22, "current_weighted_mean_free_path_300K_nm": 12, "drude_lifetime_300K_fs": 14, "electronic_thermal_conductivity_by_wiedemann_franz_300K_W_per_m_K": 82, "plasma_energy_eV": 6.2, "plasma_energy_by_axis_eV": {"a": 6.4, "c": 5.9}, "root_mean_square_fermi_speed_1e6_m_per_s": 0.72, "states_of_both_spins_at_fermi_level_per_eV_per_atom": 0.48, "electron_phonon_coupling_lambda": 0.28, "transport_electron_phonon_coupling": 0.31, "phonon_energy_below_which_half_of_the_transport_coupling_lies_meV": 15, "phonon_energy_below_which_half_of_the_resistivity_at_77K_lies_meV": 12}, "ground_state": {"method": "r²SCAN", "program": "dft", "energy_above_hull_meV_per_atom": 0, "magnetic_order": "none"}, "notes_on_the_results": {"notes": ["The values aren't for the structure given, but for the one to which it relaxes again in PBEsol without spin–orbit coupling, where its volume is 1.7% smaller.", "In μΩ cm, the resistivity is 1207 times the transport coupling, λ_tr, over the square of the plasma energy in eV, times 0.96 for how fully 300 K excites the phonons, and times 0.95 for the rest: the current favours the states that scatter least, and the bands change within kT of the Fermi level. The rise with temperature and the value at 77 K are by Ziman's formula, which at 77 K lay 10 to 80% above the full Boltzmann equation in our tests.", "The wire is a square one along a, the best of three directions at right angles, whose walls scatter every electron diffusely. Wires in other directions may differ: in our two tests on cubic metals, they gave up to 7% more in NiAl, and about twice as much in ReO₃.", "The mean free path isn't scaled to the converged plasma energy, and its convergence with the mesh for the Fermi surface wasn't checked. With an eighth of the points on the mesh for the Fermi surface, the resistivity comes out 2% lower, and changes by up to 2% along single directions, and the wire's differs by 1%. The full mesh's density of states is within 3% of the converged one. The phonons' own mesh wasn't refined. The phonons were calculated directly at none of the wavevectors that would double the primitive cell, so an instability there could be missed."]}, "run_times": {"this_property": ["PBEsol single point (4 atoms, 180 k-points): 4 s on 4 vCPUs (AMD EPYC).", "PBEsol relaxation, 2 runs (4 atoms, 5 steps): 8 s (800 k-points) and 21 s (3,757 k-points) on 4 vCPUs (AMD EPYC).", "PBEsol+SOC DFPT electron–phonon coupling with its ground state, Boltzmann resistivity and Eliashberg equations (4 atoms, 9×9×9 k-mesh, 3×3×3 q-mesh, 22×22×22 fine k- and q-mesh): 15 min on 60 vCPUs (Intel Xeon).", "Together these used 15 vCPU-hours."]}}